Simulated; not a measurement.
{"formula": "Sc2GaBi", "space_group": "Cmcm", "property": "orbital make-up of the electronic states", "method": {"name": "r²SCAN, with Löwdin's projections of the states", "program": "our DFT code", "known_error": "In our tests on 61 crystals, our DFT code and VASP agreed within 0.05 eV on a centre and 1 point on a share nine times in ten, but another choice of orbitals often changes a share by 10 to 60% of itself, and typically moves a centre by 0.1 eV, or by 0.3 for an early metal's d and 0.7 for a metal's p."}, "notes": ["Our DFT code projects the states on free atoms' orbitals, made orthogonal by Löwdin's method, and our own script averages over energy, so counts and shares are approximate.", "A shell's centre is the mean energy of the middle 80% of its filled states, over all its element's atoms, and its marks are the means around their 10% and 90% points. Its count includes its share of the bonds, so a formally empty shell has one too.", "Energies are from the Fermi level, and states are counted down to −17 eV. A shell may have gaps between its marks, so its centre is a mean and needn't be a level. Weight in a distant band can pull a mark far out, and the centre too.", "Densities of states are of both spins, and are converged to about 5%, except beside narrow peaks and in dips. Those at the Fermi level are averaged over about 0.1 eV, so beside a steep edge they take in its tail.", "The rest of the states lies in shells that aren't named, such as most elements' outer s, or in no orbital, as between the atoms. Most metals' empty p shells aren't projected on, so their neighbours' counts and shares take in part of that weight.", "The d shell of Sc is wide enough to take in part of the neighbours' states, so its weight in the filled states and at the Fermi level can be too high.", "These states are calculated without spin–orbit coupling, which would split Bi 6p."], "structure": {"cell": {"a": 4.213, "b": 22.079, "c": 4.059}, "sites": [["Sc", "4c", 0, 0.0569, 0.25], ["Sc", "4c", 0, 0.3286, 0.25], ["Ga", "4c", 0, 0.4626, 0.25], ["Bi", "4c", 0, 0.1893, 0.25]], "relaxed_in": "r²SCAN", "starting_structure": "a calculated one from the Alexandria database"}, "values": {"filled_shells": {"Sc 3d": {"electrons_per_atom": 1.8, "centre_eV": -1.77, "lower_mark_eV": -5.5, "upper_mark_eV": -0.4}, "Ga 4s": {"electrons_per_atom": 1.2, "centre_eV": -6.39, "lower_mark_eV": -8.5, "upper_mark_eV": -3.0}, "Ga 4p": {"electrons_per_atom": 2.6, "centre_eV": -2.21, "lower_mark_eV": null, "upper_mark_eV": -0.8}, "Bi 6s": {"electrons_per_atom": 1.7, "centre_eV": -11.08, "lower_mark_eV": -11.7, "upper_mark_eV": -9.6}, "Bi 6p": {"electrons_per_atom": 3.9, "centre_eV": -2.54, "lower_mark_eV": -4.1, "upper_mark_eV": -1.1}}, "states_at_the_fermi_level_per_eV_per_atom": 0.45, "mean_states_per_eV_per_atom_in_ranges_from_the_fermi_level": {"−1.5 to 0 eV": 0.62, "−0.3 to 0 eV": 0.3, "0 to 0.3 eV": 0.62, "0 to 1.5 eV": 0.7}, "shares_at_the_fermi_level_percent": {"Sc 3d": 77, "Ga 4p": 11, "Bi 6p": 6, "the rest": 5}, "states_at_the_fermi_level_per_eV_per_atom_of_its_element": {"Sc 3d": 0.69, "Ga 4s": 0.008, "Ga 4p": 0.2, "Bi 6s": 0.002, "Bi 6p": 0.11}}, "ground_state": {"method": "r²SCAN", "program": "our DFT code", "energy_above_hull_meV_per_atom": 56, "magnetic_order": "none"}, "notes_on_the_results": {"notes": ["Part of Ga 4p lies far down, among the s bands, which pull its lower mark down to −6.0 eV, so that isn't given as a value.", "Within 1.5 eV of the Fermi level the density of states, per eV and atom and averaged over about 0.1 eV, is highest (1.06) at the upper end of that range. Within 1.5 eV of the Fermi level it is lowest (0.24) at −0.30 eV."]}, "run_times": {"this_property": ["Our DFT code, r²SCAN single point with density of states (8 atoms, 9×9×9 k-mesh, 16×16×16 k-mesh for the density of states): 43 s on 16 vCPUs (AMD EPYC)."]}}